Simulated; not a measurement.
{"formula": "Cs2Pu3O6", "space_group": "C2/m", "property": "relaxed structure and formation energy", "method": {"name": "r²SCAN", "program": "dft", "known_error": "On compounds of Pa to Cm in our tests, with or without rVV10, it missed over 50 measured formation enthalpies by 0.07 to 0.08 eV per atom and 147 volumes by 2.2% on average."}, "notes": ["A learned potential took the relaxation's first steps, and DFT finished it. No distortion of lower symmetry was looked for, except any that an order of spins or orbitals brings, so the crystal may be unstable against one.", "The values with spin–orbit coupling rest on a further run, with no atom moved and the spins started along c. All the others leave it out. With Pa to Cm we haven't tested the coupling's effect on the formation energy against measurement, and it can differ much between functionals and between programs.", "The hull is built from a list of measured and predicted phases of these elements, in the same method. Most of those were relaxed by a learned potential and then loosely by DFT, which in a few left the potential's cell as it was.", "In our tests the cohesive energies of Th to Cm missed by up to 1 eV per atom.", "The density takes Pu's mass number as 244.", "A label such as Pu1 counts that element's sites, in the structure's order.", "The formation energy is relative to bcc Cs, distorted δ-Pu (not its usual form, antiferromagnetic in r²SCAN, unlike the real metal) and O₂ molecules.", "Our list of phases has no other structure of this formula, so none was compared.", "A partly filled 5f shell has several states in r²SCAN, and a calculation can end in one that is up to 0.1 eV per atom above the lowest, with another gap and another ranking of the magnetic orders.", "The moments on plutonium are the spins alone, without the orbital moment, which opposes the spin and is usually as large or larger. The real moments on plutonium, and their order, may be quite different, or they may vanish.", "Plutonium has no stable isotope, so this crystal is radioactive.", "r²SCAN can give a metal moments that are too large, or that the real one lacks, and can choose the wrong order."], "caution": "Some of these results are doubtful; see the notes after them.", "values": {"formation_energy_eV_per_atom": -2.894, "energy_above_hull_meV_per_atom": 35, "cohesive_energy_eV_per_atom": 5.45, "band_gap_eV": 0.0, "states_at_fermi_level_per_eV_per_atom": 0.39, "unenhanced_sommerfeld_coefficient_mJ_per_K2_per_mol_of_atoms": 0.91, "density_g_per_cm3": 7.81, "volume_Å3_per_atom": 21.15, "magnetic_order": "ferromagnetic", "kind_of_order_is_decided_in_this_method": false, "net_moment_μB_per_formula_unit": 14.0, "formation_energy_with_spin_orbit_eV_per_atom": -2.895, "band_gap_with_spin_orbit_eV": 0.0, "states_at_fermi_level_with_spin_orbit_per_eV_per_atom": 0.56, "dimensions_of_bonding": 3, "is_polar": false, "nearest_neighbours_Å": {"Pu–O": 2.29, "Cs–O": 3.14}, "neighbours": {"Cs": "6 O (2 at 3.14, 2 at 3.15 and 2 at 3.16 Å)", "Pu1": "6 O (2 at 2.31 and 4 at 2.38 Å) [PuO₆ octahedron, angles 78 to 102°]", "Pu2": "6 O (2 at 2.29 and 4 at 2.35 Å) [PuO₆ octahedron, angles 78 to 103°]", "O1": "3 Pu (1 at 2.31 and 2 at 2.35 Å) and 2 Cs at 3.15 Å", "O2": "3 Pu (1 at 2.29, 1 at 2.35 and 1 at 2.38 Å) and 2 Cs at 3.14 and 3.16 Å"}, "shortest_distances_of_other_pairs_Å": {"Pu–Pu": 3.54, "Cs–Cs": 3.59}, "lowest_mixture_of_other_formulas": [{"formula": "Pu13O24", "space_group": "P1", "share_of_atoms": 0.673, "formation_energy_eV_per_atom": -3.567, "structure_is_by_analogy": true}, {"formula": "Cs2PuO3", "space_group": "Cmc2_1", "share_of_atoms": 0.218, "formation_energy_eV_per_atom": -2.426, "structure_is_by_analogy": true}, {"formula": "Cs", "share_of_atoms": 0.109}], "energy_above_that_mixture_meV_per_atom": 35}, "structure": {"cell": {"a": 6.243, "b": 10.711, "c": 7.247, "beta": 106.18}, "sites": [["Cs", "4g", 0, 0.1675, 0], ["Pu", "2c", 0, 0, 0.5], ["Pu", "4h", 0, 0.3347, 0.5], ["O", "4i", 0.2741, 0, 0.3427], ["O", "8j", 0.2165, 0.1726, 0.6548]], "relaxed_in": "r²SCAN", "before_relaxation": {"source": "a calculated one from the Alexandria database", "space_group": "C2/m", "cell": {"a": 6.181, "b": 10.701, "c": 7.316, "beta": 106.2}, "sites": [["Cs", "4g", 0, 0.1669, 0], ["Pu", "2c", 0, 0, 0.5], ["Pu", "4h", 0, 0.3344, 0.5], ["O", "4i", 0.2775, 0, 0.3461], ["O", "8j", 0.215, 0.1692, 0.6538]]}}, "notes_on_the_results": {"notes": ["The states at the Fermi level are averaged over about 0.1 eV. Its bands overlap so little that this average may be what gives it most of them, so they and the Sommerfeld coefficient are only rough.", "Through its 6 O, each Pu shares edges with 6 Pu. That count leaves out Cs.", "The relaxed crystal is itself among the listed phases, one from Alexandria.", "The magnetic order is undecided, since the lowest states are too close to rank with confidence.", "Any gap is under 0.05 eV, as the valence and conduction bands touch or nearly do. r²SCAN puts the filled 5f levels of plutonium too high and the empty ones too low, which can close a gap, and then makes its magnetic order unreliable. Such salts are usually insulators, so the real crystal may well have a gap.", "Spin–orbit coupling's change in the states at the Fermi level is so large that it may come from a sharp peak in the density of states, and is then unreliable."]}, "run_times": {"relaxation_and_ground_state": ["The learned potential PET-OMat, first guess at the structure, which DFT may not use (11 atoms): 14 s on 4 vCPUs (AMD EPYC).", "r²SCAN single point, 4 runs (11 atoms, spin-polarised): from 1.9 min to 3.6 min (both of those: 108 k-points, light settings) on 4 vCPUs (Intel Xeon), summing to 12 min.", "r²SCAN single point, 19 runs (spin-polarised): from 33 s (11 atoms, 144 k-points, light settings) to 13 min (22 atoms, 64 k-points, light settings) on 16 vCPUs, summing to 59 min.", "r²SCAN single point (22 atoms, 192 k-points, spin-polarised): 39 min on 32 vCPUs (Intel Xeon).", "r²SCAN relaxation, 2 runs (spin-polarised, 7 steps): 2.0 min (11 atoms, 180 k-points) and 16 min (22 atoms, 90 k-points) on 16 vCPUs.", "r²SCAN single point, with its SCF unconverged (22 atoms, 192 k-points, spin-polarised): 5.1 min on 16 vCPUs (AMD EPYC).", "r²SCAN single point with band energies, 2 runs (11 atoms, 384 k-points, spin-polarised): 58 s (bands at 43 k-points) and 91 s (bands at 272 k-points) on 16 vCPUs (AMD EPYC).", "r²SCAN single point with density of states (11 atoms, 100 k-points, 800-point k-mesh for the density of states, spin-polarised): 52 s on 16 vCPUs (Intel Xeon).", "r²SCAN+SOC single point with density of states (11 atoms, 100 k-points, 800-point k-mesh for the density of states): 7.7 min on 16 vCPUs (Intel Xeon).", "Together these used 46 vCPU-hours."]}}